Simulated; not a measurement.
{"formula": "CaAgSb", "space_group": "Pnma", "property": "point defect", "of": {"defect": "C on Sb's site"}, "method": {"name": "r²SCAN supercell at one k-point, searched from several starting structures in PBEsol, corrected for its size, and set against HSE06's band edges", "program": "VASP 6.6.1, with our DFT code for the band edges and the permittivity, and pydefect 0.10.1 for the correction", "known_error": "Twenty-four acceptors' levels were 0.26 eV from measured ones on average, and mostly too deep; formation energies were 0.5 eV off for Schottky and Frenkel pairs, nearly all in halides, and a like calculation of neutral oxygen vacancies was 0.8 eV off."}, "notes": ["Charges from +3 to −1 were calculated, in a supercell of 48 atoms whose images lie 11.5 Å apart. There, at one mean-value k-point, away from Γ, VASP relaxed 17 defect structures with PBEsol, and then, with r²SCAN, the best at each charge that the defect held. A relaxation stops, often at its first step in the second functional, once it is predicted to gain under 4 meV more in the first or 8 meV in the second, and that gain is counted. One that runs out of steps may have up to 50 meV left. The size correction (after Kumagai and Oba) uses a static permittivity of 19 to 21 by axis.", "Only the nearest neighbours are listed, so longer bonds may be left out.", "The remaining notes are on the crystal's structure and ground state.", "A real form can lie above another if it is made at high pressure or temperature. DFT can also misrank two forms, as r²SCAN puts rutile above anatase, and hcp Co above bcc."], "caution": "Some of these results are doubtful; see the notes after them.", "structure": {"cell": {"a": 7.713, "b": 4.586, "c": 8.47}, "sites": [["Ca", "4c", 0.0223, 0.25, 0.1932], ["Ag", "4c", 0.1382, 0.25, 0.5634], ["Sb", "4c", 0.2566, 0.25, 0.8847]], "relaxed_in": "r²SCAN", "starting_structure": "a measured one from the Crystallography Open Database"}, "values": {"host_band_gap_eV": 0.42, "stable_charges": [0, -1], "transition_levels": [{"charges": "0/-1", "above_valence_band_eV": 0.01, "below_conduction_band_eV": 0.41, "kind": "shallow acceptor"}], "formation_energy_with_fermi_level_at_valence_band_top_eV": {"0": 3.24, "-1": 3.24}, "formation_energy_with_fermi_level_in_mid_gap_eV": 3.03, "growth_for_these_energies": {"favours_the_defect": "most", "chemical_potentials_from_elements_at_0_K_eV": {"C": 0.0, "Sb": -1.08}, "in_equilibrium_with": ["elemental Ag", "elemental C", "solid Ca₁₆Sb₁₁ from Alexandria"]}}, "ground_state": {"method": "r²SCAN", "program": "our DFT code", "energy_above_hull_meV_per_atom": 7, "magnetic_order": "none"}, "notes_on_the_results": {"notes": ["Aligned by the mean electrostatic potential, HSE06's valence-band top lies 0.16 eV below r²SCAN's, and its conduction-band bottom 0.09 eV above r²SCAN's, whose gap is 0.16 eV with the supercell's settings. These values leave out spin–orbit coupling, which narrows the ground state's gap by 0.07 eV. Unless it is said below, a deep level stays put while those edges move, so its depth changes by that edge's shift.", "The level (0/−1) is shallow: no deeper state of its hole was found by a search that began in PBEsol, and a hydrogen-like model with a calculated band mass of 0.17 free-electron masses binds it by under 0.01 eV.", "At a charge of −1, it has 3 Ag at 2.28 Å and 3 Ca at 2.58 Å, where Sb had 4 Ag at 2.87 to 2.98 Å and 5 Ca at 3.18 to 3.29 Å, and lies 0.6 Å off the site, and 3 Ag atoms have moved 0.8 to 0.9 Å towards the defect's site.", "With the Fermi level at the valence-band top, the formation energy is 7.04 eV at a charge of +3, 5.84 eV at +2 and 5.37 eV at +1. By these runs those charges are never stable, and in a larger cell the defect may not keep them.", "The remaining notes are on the crystal's structure and ground state.", "The crystal lies 7 meV per atom above another structure of this formula, one built by analogy with a form of CaAgAs, in space group P-62m.", "In r²SCAN, a gap as narrow as this crystal's is often half the real one, or less."]}, "run_times": {"this_property": ["Our DFT code, r²SCAN single point (12 atoms, 45 k-points): 9 s on 4 vCPUs (AMD EPYC).", "Our DFT code, HSE06 single point with band energies, 4 runs (12 atoms, 54 k-points): from 2.4 min (bands at 4 k-points) to 4.7 min (bands at 13 k-points) on 16 vCPUs (AMD EPYC), summing to 13 min.", "Our DFT code, r²SCAN single point with band energies (12 atoms, 72 k-points, bands at 4 k-points): 13 s on 4 vCPUs (AMD EPYC).", "Our DFT code, r²SCAN DFPT Γ-point phonons, permittivity and Born charges with their ground state (12 atoms, 144 k-points, further k-points of its own for the field's response): 4.0 min on 16 vCPUs (AMD EPYC).", "pydefect, finite-size charge corrections, 18 runs: 1 to 3 s each on 4 vCPUs (AMD EPYC), summing to 38 s.", "Its runs, timed or not, include those on the perfect crystal, and any on an element, but not those behind its hull of competing phases."]}}